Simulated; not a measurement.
{"material": "amorphous SiO₂/largely crystalline HfO₂ with an oxide layer of Cs", "family": "dipole layers between amorphous silica and largely crystalline hafnia", "design": {"dopant": "Cs", "codopant": null, "share": 50}, "added_cations_1e14_per_cm2": {"Cs": 7.26}, "method": "Learned potentials made this structure. NEP89 quenched the two films, and PET-MAD relaxed them, and then, with every mass set to 25 u, melted the middle of the stack at 5000 K, held it at 3200 K for 4.5 ps, cooled it to 1400 K in 9 ps and then to 100 K, and relaxed it. r²SCAN at 500 eV (PAW, Γ point, dipole correction) then relaxed it for up to 12 steps, towards 0.12 eV/Å. Atoms tagged 0 stayed where the potentials put them, and those tagged 2 moved as one body. The undoped stacks' and crystalline oxides' values were calculated beforehand in the DFT code, with the same PAW files. A threshold shift is the vacuum step of a blank, which is the same stack with a layer of HfO₂, less this stack's.", "check_against_measurements": "This method missed its check: for six elements, differences between mean shifts were 0.32 V off, where 0.25 was allowed and predicting no change gives 0.44. That supports a large change's direction, and not its size. The other quantities are unchecked. No measured shift was compared for Cs.", "limits": "There is no silicon channel, gate metal or fixed charge, and the layer was put at the interface by hand. The potentials have no explicit long-range electrostatics. PET-MAD's energies favour large dipoles more than r²SCAN's do, so it probably exaggerates differences between layers. The slab's free faces can set its gap. The melt's height is fixed by an assumed volume for each oxide, which the added thickness mostly repeats.", "note": "This is one small glass. Its step scatters from glass to glass by 0.6 to 1.2 V, depending on the layer, so only the mean of many is a prediction. A state's shares are as the DFT code divides it among the atoms, and another division would give other shares.", "zero_of_the_shifts": "The blank only adds HfO₂ to HfO₂, which should shift nothing, yet its vacuum step lies 0.26 ± 0.05 V from that of the stack with no layer, for an unknown cause. So the zero of these shifts is unsure by about that much, and those from the blank were mostly more negative than the measured ones.", "threshold_shift_of_all_cells_V": {"mean": -2.41, "standard_error": 0.131, "cells": 118, "mean_from_the_stack_with_no_layer": -2.133}, "r2SCAN": {"vacuum_step_hafnia_less_silica_eV": 1.106, "slab_gap_eV": 2.083, "highest_filled_state_shares": {"O": 0.95, "Si": 0.0, "Hf": 0.03, "Cs": 0.02}, "lowest_empty_state_shares": {"O": 0.72, "Si": 0.25, "Hf": 0.0, "Cs": 0.04}, "threshold_shift_V": -2.801, "largest_force_left_eV_per_angstrom": 0.074, "dopants": {"Cs": {"effective_coordination_number": 5.24, "oxygen_bond_angstrom": 3.02, "share_of_its_oxygens_on_Si": 0.5, "share_of_its_oxygens_on_Hf": 0.5}}, "Si_O_Si_bridges": 47, "oxygens_on_one_Si": 2, "O_O_bonds": 0}, "structure_from_the_learned_potentials": {"cell_angstrom": [10.5, 10.5, 31.0], "elements": "O O O O O Si Si O O O O O O O Si O O Si O O O Si Si Si Si O O Si O O O Si O Si O O O O O O O Si O O O Si O Si O O Si Si O O Si O Si O O Si Si O O O Si O Si O O Si O Si O O O O Hf Hf O Hf Hf O O O O O O O O Hf O O Hf Hf O Hf O Hf Hf O O O Hf O Hf Hf O Hf O Hf O O O O Hf O Hf Hf O Hf O Hf O Hf O O O O O O O O O O O O O O O Hf Hf Hf O O O O Cs O O Cs Cs Cs Cs Cs Cs Cs", "tags": "000100001100000111100001011101001111100100100110101111101101001110011110211212212211111222212122211111211222112122121222111211122212112221212112111111111111", "positions_angstrom": [[8.595, 2.858, 5.487], [7.49, 2.323, 7.798], [4.572, 2.184, 8.082], [4.29, 6.395, 12.432], [8.938, 7.068, 8.739], [7.246, 3.088, 6.388], [4.482, 1.883, 6.493], [7.182, 4.684, 6.671], [7.973, 2.974, 11.903], [4.581, 0.06, 9.832], [0.291, 10.341, 8.152], [3.583, 8.041, 6.035], [9.866, 8.601, 6.446], [5.073, 6.066, 6.6], [10.054, 2.414, 6.09], [9.911, 4.912, 11.823], [1.837, 5.356, 12.348], [4.862, 1.628, 9.582], [3.861, 2.3, 10.682], [5.875, 2.416, 5.808], [7.478, 7.368, 6.637], [3.532, 6.531, 6.639], [8.811, 2.454, 8.72], [4.463, 8.008, 12.15], [6.568, 6.095, 7.174], [8.932, 3.757, 9.647], [2.053, 9.556, 10.506], [4.123, 2.227, 12.304], [2.935, 6.519, 8.16], [3.377, 4.974, 10.295], [10.207, 0.818, 5.752], [3.209, 9.513, 6.623], [3.78, 3.766, 12.726], [0.784, 9.096, 11.435], [1.042, 9.942, 12.796], [3.144, 1.104, 12.932], [9.016, 1.16, 9.642], [2.65, 5.409, 5.826], [6.499, 6.269, 8.795], [6.356, 1.947, 10.136], [4.184, 0.282, 6.248], [2.167, 3.931, 6.367], [0.945, 5.658, 9.822], [8.343, 9.506, 8.264], [10.048, 2.59, 7.7], [7.648, 6.845, 9.805], [5.666, 1.904, 12.662], [9.527, 10.202, 9.162], [7.689, 5.642, 10.925], [0.786, 3.398, 5.663], [3.406, 5.139, 11.931], [2.525, 10.147, 13.587], [10.003, 9.545, 10.549], [4.183, 8.125, 10.537], [0.645, 5.909, 11.393], [2.064, 4.099, 8.001], [3.488, 9.368, 9.776], [3.357, 8.847, 12.979], [1.741, 9.798, 6.028], [8.548, 4.298, 11.118], [8.673, 8.107, 7.47], [3.147, 9.31, 8.225], [0.579, 7.494, 11.676], [5.874, 8.607, 12.603], [7.414, 8.98, 12.096], [3.262, 2.797, 5.962], [2.335, 5.307, 9.072], [7.398, 8.22, 10.591], [7.435, 0.163, 11.824], [6.936, 1.678, 11.651], [8.521, 8.515, 13.077], [0.245, 10.005, 6.562], [3.966, 2.76, 25.446], [5.186, 2.72, 21.849], [5.222, 4.577, 16.093], [1.525, 2.759, 25.507], [9.273, 1.135, 21.248], [2.674, 4.509, 25.081], [9.174, 8.008, 23.492], [3.66, 8.236, 21.393], [0.086, 6.258, 23.982], [9.215, 9.764, 25.442], [6.297, 9.749, 17.811], [2.225, 7.299, 20.612], [2.705, 2.578, 21.23], [5.172, 9.813, 21.864], [6.683, 6.34, 18.228], [9.214, 2.763, 25.445], [6.773, 2.761, 25.499], [2.673, 1.008, 25.08], [6.454, 1.011, 23.681], [7.91, 5.987, 21.141], [7.92, 4.51, 25.074], [3.944, 4.379, 21.297], [1.524, 9.757, 25.505], [0.087, 2.76, 23.976], [9.177, 1.017, 23.489], [1.276, 2.924, 19.796], [3.847, 0.949, 21.422], [10.394, 6.249, 21.895], [1.924, 2.454, 18.104], [1.6, 6.604, 17.607], [2.673, 8.007, 25.082], [5.487, 4.484, 19.983], [1.103, 6.254, 19.382], [5.336, 6.261, 23.972], [6.45, 4.511, 23.682], [7.921, 8.01, 25.074], [8.371, 4.741, 16.097], [6.434, 2.552, 20.025], [3.926, 1.011, 23.495], [10.125, 7.652, 19.561], [6.774, 6.261, 25.498], [3.967, 9.763, 25.452], [9.213, 7.881, 21.253], [3.925, 8.015, 23.495], [6.258, 6.522, 20.118], [7.923, 1.011, 25.072], [1.202, 1.01, 23.691], [0.089, 9.758, 23.976], [4.843, 6.282, 21.783], [9.311, 4.543, 21.371], [10.458, 2.819, 21.887], [5.336, 2.76, 23.973], [2.495, 4.74, 19.998], [10.371, 4.489, 19.624], [8.022, 3.005, 21.134], [1.2, 4.511, 23.695], [1.526, 6.258, 25.513], [3.969, 6.261, 25.449], [9.934, 9.746, 21.773], [6.774, 9.761, 25.5], [4.876, 8.087, 19.774], [2.652, 9.962, 21.078], [9.171, 4.517, 23.49], [3.922, 4.515, 23.492], [9.215, 6.26, 25.454], [7.546, 0.697, 20.27], [1.202, 8.005, 23.693], [6.149, 9.791, 19.673], [5.335, 9.762, 23.976], [6.786, 4.644, 17.138], [4.956, 1.072, 19.717], [6.452, 8.012, 23.683], [2.497, 10.214, 15.136], [7.443, 8.328, 20.346], [8.598, 8.305, 17.275], [6.954, 2.905, 18.175], [10.426, 1.36, 19.71], [4.395, 7.63, 16.492], [9.856, 6.48, 14.548], [2.465, 4.336, 16.043], [9.559, 2.194, 16.89], [1.664, 9.844, 18.252], [4.796, 1.37, 16.452], [0.925, 2.203, 11.098]]}, "structure_after_r2SCAN": {"cell_angstrom": [10.5, 10.5, 31.0], "elements": "O O O O O Si Si O O O O O O O Si O O Si O O O Si Si Si Si O O Si O O O Si O Si O O O O O O O Si O O O Si O Si O O Si Si O O Si O Si O O Si Si O O O Si O Si O O Si O Si O O O O Hf Hf O Hf Hf O O O O O O O O Hf O O Hf Hf O Hf O Hf Hf O O O Hf O Hf Hf O Hf O Hf O O O O Hf O Hf Hf O Hf O Hf O Hf O O O O O O O O O O O O O O O Hf Hf Hf O O O O Cs O O Cs Cs Cs Cs Cs Cs Cs", "tags": "000100001100000111100001011101001111100100100110101111101101001110011110211212212211111222212122211111211222112122121222111211122212112221212112111111111111", "positions_angstrom": [[8.595, 2.858, 5.487], [7.49, 2.323, 7.798], [4.572, 2.184, 8.082], [4.29, 6.387, 12.416], [8.938, 7.068, 8.739], [7.246, 3.088, 6.388], [4.482, 1.883, 6.493], [7.182, 4.684, 6.671], [7.917, 3.0, 11.901], [4.563, 0.062, 9.835], [0.291, 10.341, 8.152], [3.583, 8.041, 6.035], [9.866, 8.601, 6.446], [5.073, 6.066, 6.6], [10.054, 2.414, 6.09], [9.885, 4.906, 11.809], [1.819, 5.37, 12.336], [4.802, 1.639, 9.593], [3.757, 2.279, 10.662], [5.875, 2.416, 5.808], [7.478, 7.368, 6.637], [3.532, 6.531, 6.639], [8.811, 2.454, 8.72], [4.46, 8.0, 12.154], [6.568, 6.095, 7.174], [8.884, 3.762, 9.646], [2.029, 9.519, 10.49], [4.046, 2.214, 12.282], [2.935, 6.519, 8.16], [3.378, 4.99, 10.29], [10.207, 0.818, 5.752], [3.209, 9.513, 6.623], [3.727, 3.754, 12.704], [0.762, 9.067, 11.423], [1.026, 9.896, 12.787], [3.098, 1.075, 12.914], [9.021, 1.163, 9.638], [2.65, 5.409, 5.826], [6.499, 6.269, 8.795], [6.294, 1.995, 10.127], [4.184, 0.282, 6.248], [2.167, 3.931, 6.367], [0.94, 5.658, 9.812], [8.343, 9.506, 8.264], [10.048, 2.59, 7.7], [7.638, 6.868, 9.804], [5.596, 1.911, 12.631], [9.527, 10.202, 9.162], [7.676, 5.674, 10.92], [0.786, 3.398, 5.663], [3.387, 5.142, 11.931], [2.5, 10.122, 13.586], [9.988, 9.55, 10.545], [4.178, 8.123, 10.535], [0.621, 5.898, 11.386], [2.064, 4.099, 8.001], [3.474, 9.363, 9.785], [3.35, 8.839, 12.975], [1.741, 9.798, 6.028], [8.51, 4.32, 11.116], [8.673, 8.107, 7.47], [3.147, 9.31, 8.225], [0.527, 7.478, 11.644], [5.873, 8.621, 12.567], [7.394, 9.026, 12.057], [3.262, 2.797, 5.962], [2.335, 5.307, 9.072], [7.377, 8.256, 10.55], [7.401, 0.208, 11.785], [6.869, 1.712, 11.637], [8.547, 8.607, 12.995], [0.245, 10.005, 6.562], [3.603, 3.298, 25.309], [4.826, 3.254, 21.708], [4.832, 5.049, 15.961], [1.161, 3.298, 25.37], [8.901, 1.673, 21.134], [2.31, 5.047, 24.944], [8.811, 8.547, 23.355], [3.317, 8.752, 21.247], [-0.278, 6.796, 23.845], [8.851, 10.302, 25.305], [5.959, 10.287, 17.687], [1.911, 7.879, 20.335], [2.352, 3.093, 21.075], [4.821, 10.336, 21.712], [6.375, 6.794, 18.1], [8.851, 3.301, 25.308], [6.409, 3.299, 25.362], [2.309, 1.547, 24.943], [6.09, 1.55, 23.544], [7.552, 6.521, 21.027], [7.556, 5.049, 24.936], [3.578, 4.907, 21.163], [1.161, 10.295, 25.368], [-0.276, 3.299, 23.839], [8.813, 1.555, 23.352], [0.902, 3.447, 19.68], [3.493, 1.471, 21.294], [10.06, 6.782, 21.731], [1.554, 2.935, 17.99], [1.122, 7.029, 17.434], [2.31, 8.546, 24.945], [5.102, 5.009, 19.841], [0.701, 6.762, 19.251], [4.972, 6.799, 23.835], [6.086, 5.05, 23.545], [7.557, 8.548, 24.937], [7.982, 5.116, 15.885], [6.066, 3.076, 19.915], [3.563, 1.55, 23.358], [9.732, 8.175, 19.408], [6.41, 6.8, 25.361], [3.603, 10.302, 25.315], [8.85, 8.413, 21.121], [3.561, 8.553, 23.358], [5.915, 7.035, 19.986], [7.56, 1.55, 24.935], [0.838, 1.548, 23.554], [-0.275, 10.297, 23.838], [4.48, 6.816, 21.634], [8.948, 5.075, 21.25], [10.109, 3.358, 21.74], [4.972, 3.299, 23.836], [2.096, 5.27, 19.892], [9.98, 5.001, 19.482], [7.659, 3.544, 21.0], [0.836, 5.05, 23.558], [1.163, 6.796, 25.376], [3.606, 6.799, 25.312], [9.566, 10.279, 21.622], [6.411, 10.3, 25.363], [4.551, 8.608, 19.635], [2.304, 10.485, 20.957], [8.808, 5.055, 23.353], [3.559, 5.053, 23.355], [8.851, 6.798, 25.316], [7.188, 1.236, 20.146], [0.838, 8.543, 23.556], [5.815, 10.316, 19.556], [4.972, 10.3, 23.839], [6.421, 5.112, 16.974], [4.607, 1.589, 19.587], [6.088, 8.55, 23.546], [2.399, 10.232, 15.12], [7.094, 8.846, 20.202], [8.197, 8.776, 17.092], [6.555, 3.404, 18.046], [10.046, 1.882, 19.588], [3.96, 8.06, 16.629], [9.848, 6.735, 14.705], [2.138, 4.773, 16.0], [9.087, 2.566, 16.866], [1.201, 10.306, 18.26], [4.301, 1.85, 16.525], [0.579, 2.111, 11.749]]}, "run_times": ["melt and quench of 2 cells with the learned potential PET-MAD, 64 runs (156 atoms): 2,062 to 5,764 s each on 4 vCPUs (AMD EPYC, Intel Xeon).", "r²SCAN relaxation, 125 runs (156 atoms): 145 to 1,074 s each on 16 vCPUs (AMD EPYC, Intel Xeon).", "HSE06 single point, 4 runs (156 atoms): 440 to 993 s each on 16 vCPUs (AMD EPYC, Intel Xeon)."]}